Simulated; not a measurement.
{"formula": "TbAgTe2", "space_group": "P-42_1m", "property": "electronic permittivity and Born charges", "method": {"name": "HSE06 perturbation theory, with the ions held, on the structure from r²SCAN+rVV10", "program": "our DFT code", "known_error": "In our tests of HSE06 on 19 crystals without moments, the electronic permittivity was typically 2% from the measured one, and at worst 35% too low, but no tested crystal had 4f in the core."}, "notes": ["The indices and the reflectance, at normal incidence, hold well below the gap and above the vibrations, and the polarisability is by Clausius and Mossotti's relation. A single permittivity is a mean over directions, and the single index and the reflectance follow from the mean electronic permittivity. The principal indices are listed lowest first, and the birefringence is their spread.", "Tensors have x along a and y in the plane of a and b, and a Born tensor is that of the atom at its site's listed position, with a row for each direction of the field.", "The structure's stability wasn't tested in HSE06.", "The values leave out spin–orbit coupling.", "The remaining notes are on the crystal's structure and ground state.", "Tb is calculated as trivalent, with its 4f electrons held in the core, so their moment and levels are left out. Its PAW file is pslibrary's, regenerated with an added f projector that was set by agreement with VASP.", "r²SCAN+rVV10 puts Cu's and Ag's filled d levels too high, so such a compound's gap is typically 0.6 to 1.1 eV too narrow, and can close.", "The ground state's values with spin–orbit coupling are our DFT code's without it, plus the changes that VASP finds in r²SCAN, since our DFT code can't add it with our PAW files that hold 4f electrons in the core."], "caution": "Some of these results are doubtful; see the notes after them.", "structure": {"cell": {"a": 7.106, "c": 4.643}, "sites": [["Ag", "2a", 0, 0, 0], ["Tb", "2c", 0, 0.5, 0.1949], ["Te", "4e", 0.2031, 0.7031, 0.7099]], "relaxed_in": "r²SCAN+rVV10", "starting_structure": "a calculated one from the Materials Project"}, "values": {"electronic_permittivity": 9.28, "refractive_index": 3.05, "principal_refractive_indices": [2.959, 3.088, 3.088], "birefringence": 0.13, "reflectance_below_the_gap": 0.256, "electronic_polarisability_Å3_per_formula_unit": 20.5, "electronic_permittivity_tensor": [[9.54, 0, 0], [0, 9.54, 0], [0, 0, 8.75]], "born_charges_e": [{"site": "Ag", "mean": 0.98, "tensor": [[1.1, 0.09, 0], [-0.09, 1.1, 0], [0, 0, 0.73]]}, {"site": "Tb", "mean": 4.33, "tensor": [[4.25, -0.34, 0], [-0.34, 4.25, 0], [0, 0, 4.48]]}, {"site": "Te", "mean": -2.65, "tensor": [[-2.68, -0.94, -0.09], [-0.94, -2.68, -0.09], [0.03, 0.03, -2.6]]}]}, "ground_state": {"method": "r²SCAN+rVV10", "program": "our DFT code", "energy_above_hull_meV_per_atom": 0, "magnetic_order_without_4f_moments": "none"}, "repeats": [{"of": "the electrons' response", "report": ["Electronic permittivity: no result. By our estimate, VASP's finite fields in HSE06 would take longer for this cell and gap than we allow."]}], "notes_on_the_results": {"notes": ["Our DFT code puts the error of ε∞ from its k-points at 0.17, or 1.8% of its mean, which is within the 5% that we allow.", "Where the gap without exact exchange is narrow or closed, as it is here, HSE06's electronic permittivity can be far off."]}, "run_times": {"this_property": ["Our DFT code, HSE06 single point (8 atoms, 45 k-points): 31 s on 16 vCPUs (AMD EPYC).", "Our DFT code, HSE06 DFPT permittivity and Born charges with their ground state (8 atoms, 45 k-points, 640-point k-mesh for the field's response in a reduced basis, 12-point k-mesh for the exact exchange in that response): 14 min on 32 vCPUs (Intel Xeon).", "Together these used 7.4 vCPU-hours."]}}